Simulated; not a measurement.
{"formula": "CsSCN", "space_group": "Pnma", "property": "electronic permittivity and Born charges", "method": {"name": "HSE06 perturbation theory, with the ions held, on the structure from r²SCAN+rVV10", "program": "dft", "known_error": "In our tests of HSE06 on 19 crystals without moments, the electronic permittivity was typically 2% from the measured one, and at worst 35% too low."}, "notes": ["The indices and the reflectance, at normal incidence, hold well below the gap and above the vibrations, and the polarisability is by Clausius and Mossotti's relation. A single permittivity is a mean over directions, and the single index and the reflectance follow from the mean electronic permittivity. The principal indices are listed lowest first, and the birefringence is their spread.", "Tensors have x along a and y in the plane of a and b, and a Born tensor is that of the atom at its site's listed position, with a row for each direction of the field.", "The structure's stability wasn't tested in HSE06.", "The remaining notes are on the crystal's structure and ground state.", "The gap in r²SCAN+rVV10 is typically 20 to 30% too narrow, by our tests."], "structure": {"cell": {"a": 7.885, "b": 6.186, "c": 8.346}, "sites": [["Cs", "4c", 0.1768, 0.25, 0.1094], ["C", "4c", 0.1697, 0.25, 0.5605], ["N", "4c", 0.2845, 0.25, 0.4698], ["S", "4c", 0.0153, 0.25, 0.6906]], "relaxed_in": "r²SCAN+rVV10", "starting_structure": "a calculated one from the Materials Project"}, "values": {"electronic_permittivity": 2.75, "refractive_index": 1.66, "principal_refractive_indices": [1.567, 1.681, 1.719], "birefringence": 0.152, "reflectance_below_the_gap": 0.061, "electronic_polarisability_Å3_per_formula_unit": 8.94, "electronic_permittivity_tensor": [[2.96, 0, 0], [0, 2.46, 0], [0, 0, 2.82]], "born_charges_e": [{"site": "Cs", "mean": 1.36, "tensor": [[1.33, 0, -0.23], [0, 1.38, 0], [0.09, 0, 1.38]]}, {"site": "C", "mean": 0.73, "tensor": [[1.4, 0, -1.26], [0, -0.17, 0], [-1.27, 0, 0.96]]}, {"site": "N", "mean": -1.24, "tensor": [[-1.65, 0, 0.67], [0, -0.71, 0], [0.74, 0, -1.35]]}, {"site": "S", "mean": -0.86, "tensor": [[-1.07, 0, 0.42], [0, -0.5, 0], [0.42, 0, -0.99]]}]}, "ground_state": {"method": "r²SCAN+rVV10", "program": "dft", "energy_above_hull_meV_per_atom": 9, "magnetic_order": "none"}, "run_times": {"this_property": ["HSE06 single point (16 atoms, 8 k-points): 9 s on 16 vCPUs (Intel Xeon).", "HSE06 DFPT permittivity and Born charges with their ground state (16 atoms, 8 k-points): 4.2 min on 16 vCPUs (Intel Xeon).", "Together these used 70 vCPU-minutes."]}}